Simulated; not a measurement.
{"formula": "ScZn2Si", "space_group": "P4/mmm", "property": "optical response and colour of a metal", "method": {"name": "r²SCAN", "program": "dft", "known_error": "In our tests on 21 metals, its reflectance near 633 nm missed the measured one by 4 percentage points in the median, but by 19 to 28 in copper, TiN and AuAl₂, and in an earlier test by 38 in VN."}, "notes": ["The spectrum is that of independent particles, without local fields or spin–orbit coupling. The free electrons' damping isn't calculated, but taken as 0.1 eV. The transitions between bands are smeared by 0.1 eV, and their lifetimes, which would smooth peaks and dips, are left out.", "A reflectance is a flat surface's at normal incidence, and the colour is that of its mirror reflection in daylight. They and ε are means over polarisations. The film is free-standing and has that mean ε, and the sunlight is AM1.5G. The sphere is far smaller than the wavelength, and a value for a range is a mean over photon energy.", "The lowest plasmon is taken as the first energy at which ε₁ rises through zero with an ε₂ under 2, or under 5 if that zero is sharp. The strongest peak of energy loss can lie far higher. Over 8 eV ε₁ often grazes zero, so the plasmon can be many eV wide, and another zero could have counted. Its energy hasn't been tested against measurement."], "structure": {"cell": {"a": 3.899, "c": 4.122}, "sites": [["Sc", "1a", 0, 0, 0], ["Zn", "2e", 0, 0.5, 0.5], ["Si", "1c", 0.5, 0.5, 0]], "relaxed_in": "r²SCAN", "starting_structure": "a calculated one from the Alexandria database"}, "values": {"unscreened_plasma_energy_of_free_electrons_eV": 5.96, "least_unscreened_plasma_energy_over_polarisations_eV": 5.19, "polarisation_of_plasmon_and_onset": "across c", "lowest_plasmon_eV": 15.47, "interband_onset_eV": null, "reflectance_percent": {"450 nm": 63, "550 nm": 63, "633 nm": 58, "650 nm": 57}, "permittivity_at_633_nm": {"ε1": 8.8, "ε2": 30}, "interband_ε2": {"0.5 eV": 18, "0.75 eV": 18, "1 eV": 18, "1.25 eV": 18, "1.5 eV": 22, "2 eV": 32, "3 eV": 15, "5 eV": 9.9}, "colour_CIELAB": {"L*": 83, "a*": -2, "b*": 0, "C*": 2}, "sunlight_absorbed_by_an_opaque_piece_percent": 38, "daylight_through_a_10_nm_film_percent": 13, "width_of_hyperbolic_range_eV": 0.0, "absorption_of_a_small_sphere_in_water_um2_per_um3": {"400 to 700 nm": 12, "700 to 1350 nm": 5.1}, "mean_interband_ε2_from_800_to_2500_nm": 19}, "ground_state": {"method": "r²SCAN", "program": "dft", "energy_above_hull_meV_per_atom": 60, "magnetic_order": "none"}, "notes_on_the_results": {"notes": ["The free electrons' plasma energy is 5.96 eV (6.3 across c and 5.2 along c). The plasmon is given for light polarised across c, where the crystal conducts best. That polarisation's ε₁ first rises through zero at 1.39 eV, but with an ε₂ of 21 that is too damped to count as a plasmon. The lowest zero that is sharp, or has little loss, is the plasmon at 15.47 eV.", "Up to 8 eV, the mean ε₂ of the transitions between bands has a local peak of 35 at 2.1 eV. For light polarised across c, the ε₂ of the transitions between bands is already over 1 at 0.3 eV, the lowest energy that is looked at, so no onset is given. A clear window, in which it stays under 1 just above the plasmon, is looked for only where the plasmon lies under 5 eV.", "At 633 nm, depending on the polarisation, it reflects 57% across c and 61% along c, a contrast of 4 points.", "Between 0.5 and 5 eV, a small sphere of it in water absorbs with its most prominent peak at 1.36 eV, where its cross-section for each volume is 5.8 μm² per μm³ and ε is −1.5 + 21i for the polarisation that absorbs most. By 5 eV that cross-section has risen further, to 54. The sphere's plasmon needs ε₁ near −3.5 and a small ε₂.", "From 0.98 eV to 1.39 eV, ε₁ is negative for one polarisation and positive for another, and that is the widest of several such stretches. But to count as hyperbolic it has to be larger in size than ε₂ in both, and no such range is 0.05 eV wide. Within that stretch it comes nearest at 1.14 eV, where ε is −9.9 + 22i across c and 7.7 + 17i along c."]}, "run_times": {"this_property": ["r²SCAN single point with independent-particle optics (4 atoms, 896 k-points, 448-point k-mesh for the optics, 46 bands, k·p interpolation between the k-points): 38 s on 4 vCPUs (AMD EPYC)."]}}